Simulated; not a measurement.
{"formula": "YNi2RuB", "space_group": "P4/mmm", "property": "Bader charges", "method": {"name": "r²SCAN, with Bader's analysis of the density", "program": "our DFT code", "known_error": "In our tests on over 100 crystals, our DFT code's and VASP's mean charges of an element differed by 0.01 e in the median, and by about 0.3 e at most, in perchlorates, where our DFT code's match a calculation with all the electrons."}, "notes": ["A Bader charge is not an oxidation state: in a salt it's usually smaller, and in an alloy it also counts how the atoms share the space.", "Our own script averages the atoms' charges, and gives any maximum of the density on a bond between two like atoms of a non-metal or metalloid to those atoms.", "Electrons between the atoms, as in an electride, count as an atom's unless the density has a maximum there."], "structure": {"cell": {"a": 3.994, "c": 4.137}, "sites": [["Y", "1a", 0, 0, 0], ["Ni", "2e", 0, 0.5, 0.5], ["Ru", "1c", 0.5, 0.5, 0], ["B", "1d", 0.5, 0.5, 0.5]], "relaxed_in": "r²SCAN", "starting_structure": "a calculated one from the Alexandria database"}, "values": {"mean_charges_e": {"Y": 1.66, "Ni": -0.29, "Ru": -0.65, "B": -0.43}, "mean_basin_volumes_Å3": {"Y": 13.3, "Ni": 13.5, "Ru": 17.9, "B": 7.8}}, "ground_state": {"method": "r²SCAN", "program": "our DFT code", "energy_above_hull_meV_per_atom": 28, "magnetic_order": "none"}, "run_times": {"this_property": ["Our DFT code, r²SCAN single point with Bader charges (5 atoms, 1,296 k-points): 21 s on 4 vCPUs (AMD EPYC)."]}}